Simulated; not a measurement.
{"formula": "Cu2HgSiSe3S", "space_group": "Cm", "property": "spin–orbit splittings at the band edges", "method": {"name": "r²SCAN with spin–orbit coupling", "program": "dft", "known_error": "In our tests on 11 semiconductors with no atom heavier than tellurium, r²SCAN's split-off energies were typically 5% under the measured ones (in Carrier and Wei, arXiv:cond-mat/0403409), while its gaps are usually too narrow, and its spin splittings have had only one test against measurement (Sakano et al., arXiv:1205.3005)."}, "notes": ["The bands, and so the gap, were made self-consistent with spin–orbit coupling, with no atom moved.", "Coordinates of k are in the reciprocal axes of the conventional cell.", "The remaining notes are on the crystal's structure and ground state.", "The ground state's two gaps alone don't show whether spin–orbit coupling has inverted the bands.", "r²SCAN puts Cu's and Ag's filled d levels too high, so such a compound's gap is typically 0.6 to 1.1 eV too narrow, and can close."], "caution": "Some of these results are doubtful; see the notes after them.", "structure": {"cell": {"a": 8.024, "b": 8.051, "c": 6.667, "beta": 126.48}, "sites": [["Cu", "4b", 0, 0.2352, 0], ["Hg", "2a", 0.4994, 0, 0.4876], ["Si", "2a", 1.0001, 0, 0.4773], ["Se", "2a", 0.6431, 0, 0.2123], ["Se", "4b", 0.1288, 0.2204, 0.7509], ["S", "2a", 0.0904, 0, 0.2307]], "relaxed_in": "r²SCAN", "starting_structure": "a calculated one from the Open Quantum Materials Database"}, "values": {"r²SCAN_gap_without_the_coupling_eV": 0.37, "r²SCAN_gap_with_the_coupling_eV": 0.35, "valence_top_at": "near k = (0.04, 0, −0.04)", "conduction_bottom_at": "near k = (0, 0.01, 0)", "valence_split_off_energy_eV": 0.066, "valence_spin_splitting_meV": 14, "valence_spin_splitting_coefficient_α_eV_Å": 0.34, "conduction_spin_splitting_meV": 4, "conduction_spin_splitting_coefficient_α_eV_Å": 0.45}, "ground_state": {"method": "r²SCAN", "program": "dft", "energy_above_hull_meV_per_atom": 11, "magnetic_order": "none"}, "notes_on_the_results": {"notes": ["r²SCAN's gap with the coupling, 0.35 eV, is well under HSE06's with spin–orbit coupling, 1.04, which can make the spin splittings many times too large.", "Without the coupling, the valence edge at Γ has three levels within 100 meV. With it, the second pair of levels there lies 44 meV lower than the first, and the third 128 meV lower. That fits one threefold level which the crystal field has split, with a split-off energy of 66 meV, though the levels' orbitals weren't examined.", "Without the coupling, the conduction edge isn't a threefold level that lies clear of the other bands, so it gets no split-off energy.", "Spins at the valence edge: the band's two branches lie 14 meV apart. The edge lies 0.036 Å⁻¹ from Γ, where time reversal makes them meet, and 5.5 meV higher than the band there. Near Γ they part by 2αk, with a linear coefficient α of 0.34 eV Å across [1 0 2] and next to nothing along it. The spins mix Rashba's pattern with Dresselhaus's. Their component along any one axis makes up at most 75% of their squared length, with each direction of k weighted by its splitting squared. But the spin–orbit field that splits the branches keeps less to one axis than the spins do, since they follow it more fully along some axes than along others. The field's share, which is the largest α² over the sum of α² along α's three principal axes, is 55%, and counts as the overall share.", "Spins at the conduction edge: the band's two branches lie 3.7 meV apart. The edge lies 0.004 Å⁻¹ from Γ, where time reversal makes them meet, and 1.1 meV lower than the band there. Near Γ they part by 2αk, with a linear coefficient α of 0.45 eV Å along [0 1 0], 0.19 along [3 0 −1], and next to nothing at right angles to both. The spins circle round the point at right angles to k, in Rashba's pattern. Their component along any one axis makes up at most 85% of their squared length, with each direction of k weighted by its splitting squared."]}, "run_times": {"this_property": ["r²SCAN+SOC single point with band energies (8 atoms, 100 k-points, with a search for the band edges): 1.8 min on 16 vCPUs (AMD EPYC)."]}}